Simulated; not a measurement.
{"formula": "Tl2Hg3Te4", "space_group": "C2/c", "property": "an insulator's band gap by Slater's half-occupation idea, a semilocal stand-in for GW", "method": {"name": "the DFT-1/2 method, starting from the crystal as relaxed in r²SCAN+rVV10", "program": "VASP 6.6.1; Quantum ESPRESSO 7.5 for the free atoms' tabulated potentials", "run_in": "PBEsol-1/2", "in_general": "Ferreira, Marques and Teles's method (2008) adds to PBEsol the change in an atom's potential on losing half an electron, cut off to give the widest gap. It is self-consistent, without spin–orbit coupling. Against Tran and Blaha's measured gaps (2017), ours average 0.3 eV too wide for 32 semiconductors (at worst 1.0), and too narrow for five wide-gap oxides (0.5), seven wide-gap halides (1.0), and copper(I) oxide and halides (0.9). Quantum ESPRESSO's atomic code gives that change in the potential, and VASP the levels. Our own scripts trim the change, add it to the PAW data, choose the shells and radii, and find the band edges.", "caveats": ["Its base functional and its rule for d shells were kept here partly because the alternatives overshot measured gaps further, and this crystal may have been among those compared."]}, "caution": "Some of these results are doubtful; see the notes after them.", "values": {"band_gap_in_PBEsol-1/2_in_eV": 1.32, "excess_of_the_least_direct_gap_over_the_band_gap_in_PBEsol-1/2_in_eV": 0}, "structure": {"cell": {"a": 12.718, "b": 7.432, "c": 13.809, "beta": 117.38}, "sites": [["Tl", "8f", 0.1561, 0.0887, 0.0424], ["Hg", "4e", 0, 0.1399, 0.25], ["Hg", "8f", 0.0571, 0.3749, 0.6521], ["Te", "8f", 0.1064, 0.3658, 0.4368], ["Te", "8f", 0.1872, 0.0964, 0.7698]], "relaxed_in": "r²SCAN+rVV10", "starting_structure": "a measured one from the Crystallography Open Database"}, "notes_on_the_results": {"notes": ["Band gap in PBEsol-1/2, by VASP, on the structure that r²SCAN+rVV10 gave: 1.32 eV, direct, at Γ.", "In plain PBEsol, the valence top's projection on the atoms' orbitals is 81% Te p and 11% Hg d. Half an electron was taken from Te 5p.", "The radius was scanned on a coarser k-mesh, where plain PBEsol gives a gap of 0.59 eV. With Te 5p's potential cut off at 1.81, 2.12 and 2.47 Å, the gap is 1.20, 1.32 and 1.15 eV, so 2.09 Å was taken, at the peak of a curve through those.", "With the correction, Hg 5d holds 11% of the top on that mesh, short of the quarter from which a shell is corrected. Correcting it too would give 1.46 eV there, in place of 1.32. That threshold is only a convention, and a like crystal may fall on its other side.", "With the correction, the projection is 78% Te p and 14% Hg d at the valence top, and 35% Hg s, 30% Te p, 17% Te s and 10% Hg d at the conduction bottom. Only 55% of the bottom projects on the atoms' orbitals, so much of it lies outside their spheres, which those shares don't show.", "Band gap in r²SCAN+rVV10 itself, by our DFT code in the ground state: 0.96 eV, direct, at Γ."]}, "run_times": {"this_calculation": ["VASP, PBEsol-1/2 ground state and band-edge search, with the coarser runs that choose the correction (18 atoms, 48 k-points): 28 min on 16 vCPUs (AMD EPYC)."]}}